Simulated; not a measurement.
{"formula": "KNa2BO3", "space_group": "Pmmn", "property": "electric field gradients and quadrupole couplings", "method": {"name": "r²SCAN", "program": "dft", "known_error": "In our tests on 74 crystals, 83 quadrupole couplings of various elements lay typically 10% from the measured ones, and within 25% four times in five, though small ones can be far off."}, "notes": ["The gradients are for atoms at rest. Vzz is the tensor's principal value of largest size. A coupling is the size of eQVzz/h, for the isotope's tabulated quadrupole moment Q (Stone, IAEA, INDC(NDS)-0833, 2021). A site's number counts its element's sites in the structure's order.", "The remaining notes are on the crystal's structure and ground state.", "The gap in r²SCAN is typically 20 to 30% too narrow, by our tests."], "values": {"sites": {"K": {"Vzz_1e21_V_per_m2": -3.98, "asymmetry": 0.03, "isotope": "39K", "quadrupole_coupling_size_MHz": 5.8, "highest_NQR_line_MHz": 2.9}, "Na": {"Vzz_1e21_V_per_m2": 0.84, "asymmetry": 0.54, "isotope": "23Na", "quadrupole_coupling_size_MHz": 2.11, "highest_NQR_line_MHz": 1.1}, "B": {"Vzz_1e21_V_per_m2": 2.65, "asymmetry": 0.09, "Vzz_axis": "along b", "isotope": "11B", "quadrupole_coupling_size_MHz": 2.6, "highest_NQR_line_MHz": 1.3}, "O1": {"Vzz_1e21_V_per_m2": -6.68, "asymmetry": 0.52, "isotope": "17O", "quadrupole_coupling_size_MHz": 4.13, "highest_NQR_line_MHz": 1.18}, "O2": {"Vzz_1e21_V_per_m2": -6.8, "asymmetry": 0.5, "isotope": "17O", "quadrupole_coupling_size_MHz": 4.21, "highest_NQR_line_MHz": 1.21}}}, "structure": {"origin_choice": 2, "cell": {"a": 5.581, "b": 5.983, "c": 5.55}, "sites": [["K", "2a", 0.25, 0.25, 0.0779], ["Na", "4e", 0.25, 0.5208, 0.6255], ["B", "2b", 0.25, 0.75, 0.2041], ["O", "2b", 0.25, 0.75, 0.9558], ["O", "4f", 0.5371, 0.25, 0.6648]], "relaxed_in": "r²SCAN", "starting_structure": "a measured one from the Crystallography Open Database"}, "ground_state": {"method": "r²SCAN", "program": "dft", "energy_above_hull_meV_per_atom": 0, "magnetic_order": "none"}, "notes_on_the_results": {"notes": ["By Löwdin's projections, B's p orbital along the axis of Vzz holds 0.64 electrons, and the two across it 0.66 each on average. These counts move charge from anions to cations, so they compare only between sites with like neighbours, and to about 0.03 electron. In our tests an imbalance of under 0.2 electron followed the gradient poorly."]}, "run_times": {"this_property": ["r²SCAN single point with electric field gradients (14 atoms, 200 k-points): 12 s on 4 vCPUs (AMD EPYC).", "r²SCAN single point (14 atoms, 200 k-points): 12 s on 4 vCPUs (AMD EPYC).", "Together these used 96 vCPU-seconds."]}}